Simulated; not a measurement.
{"formula": "Li5Au6Sn", "space_group": "Immm", "property": "electric field gradients and quadrupole couplings", "method": {"name": "r²SCAN", "program": "dft", "known_error": "These runs use's own PAW data, which differ from the ground state's."}, "notes": ["The gradients are for atoms at rest. Vzz is the tensor's principal value of largest size. A coupling is the size of eQVzz/h, for the isotope's tabulated quadrupole moment Q (Stone, IAEA, INDC(NDS)-0833, 2021). A site's number counts its element's sites in the structure's order.", "Spin–orbit coupling is left out, which can move the gradients at and beside Au and Sn. In our tests it moved some heavy elements' by next to nothing, and Bi's in Bi₂Se₃ by over half."], "caution": "Some of these results are doubtful; see the notes after them.", "values": {"sites": {"Li1": {"Vzz_1e21_V_per_m2": -0.08, "asymmetry": 0.31, "isotope": "7Li", "quadrupole_coupling_size_MHz": 0.075, "highest_NQR_line_MHz": 0.038}, "Li2": {"Vzz_1e21_V_per_m2": 0.04, "asymmetry": 0.17, "isotope": "7Li", "quadrupole_coupling_size_MHz": 0.043, "highest_NQR_line_MHz": 0.021}, "Li3": {"Vzz_1e21_V_per_m2": 0.01}, "Au1": {"Vzz_1e21_V_per_m2": 9.82, "asymmetry": 0.43, "Vzz_axis": "along c", "isotope": "197Au", "quadrupole_coupling_size_MHz": 130, "highest_NQR_line_MHz": 66.9}, "Au2": {"Vzz_1e21_V_per_m2": 6.81, "asymmetry": 0.93, "Vzz_axis": "at 22° to its shortest bond (to Li)", "isotope": "197Au", "quadrupole_coupling_size_MHz": 90.0, "highest_NQR_line_MHz": 51.1}, "Sn": {"Vzz_1e21_V_per_m2": 2.18, "asymmetry": 0.17}}}, "structure": {"cell": {"a": 4.422, "b": 6.493, "c": 13.222}, "sites": [["Li", "2a", 0, 0, 0], ["Li", "4i", 0, 0, 0.3402], ["Li", "4j", 0.5, 0, 0.1724], ["Au", "4h", 0, 0.279, 0.5], ["Au", "8l", 0, 0.2332, 0.174], ["Sn", "2d", 0.5, 0, 0.5]], "relaxed_in": "r²SCAN", "starting_structure": "a calculated one from the Open Quantum Materials Database"}, "ground_state": {"method": "r²SCAN", "program": "dft", "energy_above_hull_meV_per_atom": 5, "magnetic_order": "none"}, "notes_on_the_results": {"notes": ["At Au1, a coarser mesh of k-points changes the gradient by 7%.", "At Au2, a coarser mesh of k-points changes the gradient by 5%.", "By Löwdin's projections in the DFT code, Au1's d orbitals hold 9.79 electrons, and dxy + dx²−y² − (dxz + dyz)/2 − dz² is −0.04, with z along the axis of Vzz; Au2's d orbitals hold 9.81 electrons, and dxy + dx²−y² − (dxz + dyz)/2 − dz² is −0.02, with z along the axis of Vzz. These counts move charge from anions to cations, so they compare only between sites with like neighbours, and to about 0.03 electron. A positive imbalance makes Vzz more positive, but uneven p orbitals, which aren't counted, often outweigh it.", "The gradient at Au1 and Au2 is less sure than the known error says. Those of linear gold(I) were 11 to 38% too small, and those of square-planar gold(III) up to 1.9 mm/s off, most of all where the measured one is near zero.", "At Li1, Li2, Li3 and Sn, a coarser mesh of k-points may change the gradient by up to a quarter, or by 0.04 × 10²¹ V/m² where it is small.", "At Li3 the asymmetry comes out as 0.36, and 7Li's coupling and highest NQR line as 0.011 and 0.006 MHz. Only Vzz is given as a value, and it shows only that the gradient is near zero, since in a metal so small a one may be mostly the k-mesh's noise.", "Where the asymmetry is near 1, Vzz's sign and axis say little.", "The remaining notes are on the crystal's structure and ground state.", "The crystal's relaxation began in space group C2/m with 12 atoms in the primitive cell, and ended within 0.03 Å of the higher symmetry of space group Immm."]}, "run_times": {"this_property": ["r²SCAN single point with electric field gradients (12 atoms, 960 k-points): 1.9 min on 4 vCPUs (Intel Xeon).", "r²SCAN single point with electric field gradients on a coarser k-mesh as a check (12 atoms, 480 k-points): 52 s on 4 vCPUs (Intel Xeon).", "r²SCAN single point (12 atoms, 480 k-points): 15 s on 16 vCPUs (Intel Xeon).", "Together these used 15 vCPU-minutes."]}}